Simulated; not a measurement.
{"property": "formation energy and charge levels of a defect in a 2D semiconductor or insulator", "host": "monolayer PtSe₂ (1T)", "formula": "PtSe2", "defect": "W on a site of Pt beside an adatom of H", "symbol": "W_Pt–H_ad", "series": ["Atoms on a site of Pt, beside an adatom of H, in monolayer PtSe₂, with what is put in changing", "Monolayers with W on the site of a cation beside H as an adatom, with the host changing"], "method": "Plane-wave PAW DFT in our DFT code, on a free-standing monolayer that repeats only in its plane, with no symmetry and no vibrations. r²SCAN+rVV10 made 116 rough relaxations in a cell of 36 sites at one k-point, from different sites, remade bonds, random moves and net spins, and from the lowest neutral shapes among 120 relaxations in a learned potential. The search had no starts from the learned potential PET-MAD. In 3,051 other cases its starts gave a neutral form over 0.1 eV (4% of a typical gap) below the other first starts' in 1.0%, and such a form of another defect in 2.4%. That test covered only neutral states. r²SCAN+rVV10 relaxed the lowest few at each charge in the main cell of 75 sites at Γ, and HSE06, which has no dispersion here, relaxed the lowest few of those, and each charge's shape at the next. r²SCAN+rVV10 also tried HSE06's lowest. rev-vdW-DF2 relaxed only r²SCAN+rVV10's lowest, or failing that HSE06's. Each of these three functionals has its own lattice, which is held. Forces were brought under 0.025 eV/Å. The charges from −2 to +2 were tried. The screened hybrid is a single point on HSE06's structure. It is r²SCAN with a share of exact exchange that follows the sheet's calculated screening, from 6% at short range to 100% at long range. Spin–orbit coupling is only in the values that name it, which are single points with any moment along the normal. Each listed charge's lowest state in the main cell was tested by our DFT code's search for lower electronic states. A charged cell is corrected to a lone defect by our own form of the dielectric-slab correction (after Komsa and others, Phys. Rev. X 4, 031044), with r²SCAN+rVV10's static polarisabilities and the far atoms' potentials.", "lab_check_and_known_error": "This kind missed its lab check for levels, sites and ionisation energies, and passed it for the type of doping. The levels were measured by tunnelling in Mo and W dichalcogenides on substrates, while these sheets are free, and are themselves uncertain by 0.1 to 0.35 eV. With spin–orbit shifts added, HSE06's one-electron levels missed 21 measured depths by 0.30 eV on average (14% of the gap, against a mark of 10%), mostly by being shallower, and ordered 87% of clearly different pairs rightly. Its charge transition levels missed 12 by 0.29 eV (15%), the screened hybrid's by 0.27 (14%), and both ordered only 55% rightly. HSE06 had the measured type of doping in 24 of 26 cases, and the site, shape or spin in 10 of 14, some of them measured on thicker crystals, and two hosts' ionisation energies missed by 3% on average. Before doubtful measurements were set aside those were 25 of 29, 10 of 15 and, for three hosts, 6%. No formation energy was checked against a measurement. In r²SCAN+rVV10, and mostly in Mo and W dichalcogenides, a cell about twice as large moved formation energies and levels by 0.02 eV on average (under 1% of the mean energy or gap), though a shallow carrier's can move by 0.2. In that functional VASP repeated 49 formation energies to 0.02 eV on average (0.7% of their mean size), and 99 levels to under 0.01 eV (0.3% of the gap). In 59 cases from across this kind, a search with three times the starts found an HSE06 state that was over 0.1 eV lower (4% of a typical gap) at 10 of 195 charges, by up to 0.85 eV, though at none in a Mo or W dichalcogenide.", "definitions": "A defect counts as named while its guests stay near their sites and no other atom leaves its own by most of a bond. Other defects of the same atoms, such as swaps, weren't searched in full. Charge transition levels are thermodynamic, between the lowest shapes and spins found at each charge, and include the weakly screened energy of charging a sheet in vacuum. Of the band gaps, only the screened hybrid's and G₀W₀'s have that energy too, so a level just beyond another method's edge (a negative depth) can be inside a free sheet's gap. The screened hybrid's depths can be a few tenths of an eV too large, as its gap is mostly wider than G₀W₀'s and lacks spin–orbit coupling. A substrate or a dielectric would narrow the gap, and make donors and acceptors shallower. A carrier spreads over the cell if its mean weight on the outer half of the atoms is over 60% of that on all. A charge that is only such a carrier isn't counted, and a method that doesn't hold a charge has no value for its levels. A defect that is positive at mid-gap acts as a donor, and one that is negative as an acceptor, while a neutral one may still be a deep trap. There two charges are given where a level lies within 0.1 eV, and a neutral defect's spread carrier counts as given up. The screening length is 2π times the in-plane polarisability. One-electron levels are Kohn–Sham eigenvalues above that method's valence band, aligned by the far atoms with no charge correction. They're among the ten bands on either side of the last filled one, less those that spread over the cell. Without spin or spin–orbit coupling each holds two electrons. HSE06's solid reservoirs have r²SCAN+rVV10's cells, which are scaled to its own minimum unless they hold layers, chains or molecules. In a limit that is rich in one of the host's elements, the monolayer sets the other's, and no further compound is considered. A method in which the monolayer is unstable against its elements has no such limits. Heights count from the bent sheet, and nearest atoms are in Å from the defect's middle, with z along the normal. Moments are Hirshfeld's. A small v is a vacancy.", "notes": ["HSE06 suits metals poorly, so its formation energies that rest on metallic Pt are less sure, though the levels don't rest on that. In HSE06, r²SCAN+rVV10 and rev-vdW-DF2 that metal has a cohesion of about 4.9, 6.1 and 5.9 eV an atom.", "W_Pt–H_ad(+2) fits the model of its charge poorly, so its correction is less sure.", "At the charge -2, HSE06 didn't hold a further electron at the defect."], "host_values": {"lattice_constants_Å": {"HSE06": [3.692], "r²SCAN+rVV10": [3.684], "rev-vdW-DF2": [3.719]}, "bonds_in_HSE06_Å": {"Pt–Se": [2.5]}, "band_gap_eV": {"HSE06": 1.98, "screened hybrid": 2.47, "r²SCAN+rVV10": 1.57, "rev-vdW-DF2": 1.3, "r²SCAN+rVV10 with spin–orbit coupling": 1.4, "G₀W₀ from r²SCAN, on HSE06's structure": 2.35}, "valence_band_from_the_vacuum_eV": {"HSE06": -6.13, "screened hybrid": -6.44, "r²SCAN+rVV10": -5.95, "rev-vdW-DF2": -5.86, "r²SCAN+rVV10 with spin–orbit coupling": -5.75}, "static_screening_length_in_r²SCAN+rVV10_Å": 45.9, "formation_energy_eV_per_formula_unit": {"HSE06": -1.55, "r²SCAN+rVV10": -1.06, "rev-vdW-DF2": -0.88}}, "formation_energy_when_neutral_eV": {"from bcc W, H₂ gas and fcc Pt": {"HSE06": 1.77, "r²SCAN+rVV10": 1.56, "rev-vdW-DF2": 1.56}, "on the two limits": "They are lower bounds, since a guest's own compounds with the host's elements may form first, which can raise them by several eV.", "Pt-rich, with W from bcc W and H from H₂ gas": {"HSE06": 1.77, "r²SCAN+rVV10": 1.56, "rev-vdW-DF2": 1.56}, "Se-rich, with W from bcc W and H from H₂ gas": {"HSE06": 0.22, "r²SCAN+rVV10": 0.49, "rev-vdW-DF2": 0.68}}, "energy_to_part_it_into_its_two_neutral_defects_eV": {"HSE06": 0.63, "r²SCAN+rVV10": 0.66, "rev-vdW-DF2": 0.8}, "charge_with_the_Fermi_level_at_mid_gap": {"HSE06": "0", "screened hybrid": "0", "r²SCAN+rVV10": "0", "rev-vdW-DF2": "+1 or 0"}, "charges_stable_within_the_gap": {"HSE06": [1, 0, -1], "screened hybrid": [2, 1, 0, -1]}, "charge_transition_levels": [{"transition": "(+2/+1)", "from_the_vacuum_eV": {"HSE06": -6.14, "screened hybrid": -6.15, "r²SCAN+rVV10": -6.2, "rev-vdW-DF2": -6.38, "r²SCAN+rVV10 with spin–orbit coupling": -6.19}, "above_the_valence_band_eV": {"HSE06": 0.0, "screened hybrid": 0.29, "r²SCAN+rVV10": -0.25, "rev-vdW-DF2": -0.52, "r²SCAN+rVV10 with spin–orbit coupling": -0.44}, "below_the_conduction_band_eV": {"HSE06": 1.98, "screened hybrid": 2.18, "r²SCAN+rVV10": 1.82, "rev-vdW-DF2": 1.83, "r²SCAN+rVV10 with spin–orbit coupling": 1.84}}, {"transition": "(+1/0)", "from_the_vacuum_eV": {"HSE06": -5.46, "screened hybrid": -5.46, "r²SCAN+rVV10": -5.38, "rev-vdW-DF2": -5.27, "r²SCAN+rVV10 with spin–orbit coupling": -5.4}, "above_the_valence_band_eV": {"HSE06": 0.67, "screened hybrid": 0.98, "r²SCAN+rVV10": 0.57, "rev-vdW-DF2": 0.59, "r²SCAN+rVV10 with spin–orbit coupling": 0.35}, "below_the_conduction_band_eV": {"HSE06": 1.31, "screened hybrid": 1.49, "r²SCAN+rVV10": 1.0, "rev-vdW-DF2": 0.72, "r²SCAN+rVV10 with spin–orbit coupling": 1.04}}, {"transition": "(0/-1)", "from_the_vacuum_eV": {"HSE06": -4.71, "screened hybrid": -4.73, "r²SCAN+rVV10": -4.68, "rev-vdW-DF2": -4.64, "r²SCAN+rVV10 with spin–orbit coupling": -4.66}, "above_the_valence_band_eV": {"HSE06": 1.42, "screened hybrid": 1.71, "r²SCAN+rVV10": 1.27, "rev-vdW-DF2": 1.22, "r²SCAN+rVV10 with spin–orbit coupling": 1.09}, "below_the_conduction_band_eV": {"HSE06": 0.56, "screened hybrid": 0.76, "r²SCAN+rVV10": 0.3, "rev-vdW-DF2": 0.09, "r²SCAN+rVV10 with spin–orbit coupling": 0.3}}], "agreement_of_the_methods": "HSE06, r²SCAN+rVV10 and rev-vdW-DF2 agree on the sign of the formation energy from the elements, and span 0.21 eV, or 12% of the largest. HSE06, screened hybrid, r²SCAN+rVV10 and rev-vdW-DF2 agree on its charge at mid-gap, though a level lies close to there. From the vacuum, the 4 functionals' (+2/+1) levels span 0.24 eV, or 12% of HSE06's gap. From the vacuum, the 4 functionals' (+1/0) levels span 0.19 eV, or 10% of HSE06's gap. From the vacuum, the 4 functionals' (0/-1) levels span 0.09 eV, or 5% of HSE06's gap.", "states": [{"charge": 2, "method": "HSE06", "net_spin_μB": 1, "structure": "One W lies 0.36 Å along the normal and 0.64 Å sideways from a site of Pt, with 5 Se at 2.35, 2.49 (×2) and 2.53 (×2) Å and 2 Pt at 3.15 Å. From it, that site's other neighbours are 1 Se at 3.60 Å. One H lies 1.27 Å beyond the sheet's outer plane of atoms, leaning from its nearest atom, with 1 Se at 1.48 Å. The sheet bends by 0.2 Å across the cell. The W and the H are 5.06 Å apart.", "largest_moments_μB": ["W 0.84"], "Bader_charges_e": ["W +1.40", "H -0.04"], "one_electron_levels_in_the_gap_eV": {"HSE06": ["1.22: up, empty, 56% on Se, 22% on Pt, 21% on W", "1.66: up, empty, 58% on Se, 30% on Pt, 12% on W", "1.34: down, empty, 56% on Se, 25% on Pt, 18% on W", "1.67: down, empty, 43% on Se, 32% on W, 25% on Pt", "1.71: down, empty, 60% on Se, 33% on Pt, 7% on W"], "r²SCAN+rVV10 with spin–orbit coupling": ["0.00: filled", "0.64: empty", "0.76: empty", "1.00: empty", "1.07 (×2): empty"]}, "charge_correction_eV": 2.96, "nearest_atoms": ["W 1.75 1.01 -0.37", "H -1.75 -1.01 2.68", "Se -0.83 -0.48 1.65", "Se 1.17 -1.32 -1.18", "Se -0.56 1.67 -1.18", "Se 3.35 1.93 -1.83", "Se 3.06 -0.29 1.31", "Se 1.28 2.79 1.31", "Se -2.50 -3.61 1.39", "Se -4.38 -0.36 1.39", "Pt -0.68 -2.49 0.16", "Pt -2.50 0.66 0.16", "Pt 4.87 0.72 -0.14", "Pt 3.06 3.86 -0.14", "Pt -0.63 3.86 0.05", "Pt 3.03 -2.48 0.05"], "next_states_found": [{"higher_by_eV": {"HSE06": 0.18}, "net_spin_μB": 1, "structure": "One W lies 0.37 Å along the normal and 0.62 Å sideways from a site of Pt, with 5 Se at 2.35, 2.50 (×2) and 2.53 (×2) Å and 2 Pt at 3.16 Å. From it, that site's other neighbours are 1 Se at 3.89 Å. One H lies 1.68 Å along the normal and 1.12 Å sideways from a site of Pt, with 1 Se at 1.47 Å. The sheet bends by 0.2 Å across the cell. The W and the H are 2.77 Å apart."}]}, {"charge": 1, "method": "HSE06", "net_spin_μB": 0, "structure": "One W lies 0.25 Å along the normal and 0.53 Å sideways from a site of Pt, with 1 H at 1.69 Å, 6 Se at 2.42, 2.50 (×2) and 2.71 (×3) Å and 2 Pt at 3.16 Å. One H lies 1.76 Å along the normal and 1.30 Å sideways from a site of Pt, with 1 W at 1.69 Å. The W and the H are 1.68 Å apart.", "Bader_charges_e": ["W +1.51", "H -0.21"], "one_electron_levels_in_the_gap_eV": {"HSE06": ["1.72 (×2): empty, 56% on Se, 31% on Pt, 12% on W", "1.79: empty, 58% on Se, 31% on Pt, 10% on W", "1.84: empty, 47% on Se, 25% on Pt, 23% on W", "1.94: empty, 60% on Se, 32% on Pt, 7% on W"], "r²SCAN+rVV10 with spin–orbit coupling": ["1.04 (×2): empty", "1.11 (×4): empty", "1.23 (×2): empty", "1.30 (×2): empty", "1.38 (×2): empty"]}, "charge_correction_eV": 0.75, "nearest_atoms": ["W 0.33 -0.19 0.31", "H -0.33 0.19 1.81", "Se 0.97 1.91 1.51", "Se -1.17 -1.79 1.51", "Se 0.71 -2.45 -1.16", "Se 2.47 0.60 -1.16", "Se 2.48 -1.43 1.40", "Se -1.09 0.62 -1.47", "Se -2.86 1.65 1.38", "Pt -0.98 2.67 0.06", "Pt -2.81 -0.49 0.06", "Pt 2.56 -3.59 0.09", "Pt 4.39 -0.42 0.09", "Pt 2.68 2.81 0.02", "Pt -1.09 -3.73 0.02"], "next_states_found": [{"higher_by_eV": {"HSE06": 0.07}, "net_spin_μB": 2, "structure": "One W lies 0.32 Å along the normal and 0.67 Å sideways from a site of Pt, with 5 Se at 2.35, 2.50 (×2) and 2.57 (×2) Å and 2 Pt at 3.10 Å. From it, that site's other neighbours are 1 Se at 3.59 Å. One H lies 1.22 Å beyond the sheet's outer plane of atoms, leaning from its nearest atom, with 1 Se at 1.48 Å. The sheet bends by 0.2 Å across the cell. The W and the H are 5.06 Å apart."}, {"higher_by_eV": {"HSE06": 0.16}, "net_spin_μB": 2, "structure": "One W lies 0.31 Å along the normal and 0.68 Å sideways from a site of Pt, with 5 Se at 2.36, 2.50 (×2) and 2.57 (×2) Å and 2 Pt at 3.10 Å. From it, that site's other neighbours are 1 Se at 3.83 Å. One H lies 1.44 Å along the normal and 1.08 Å sideways from a site of Pt, with 1 Se at 1.49 Å. The sheet bends by 0.2 Å across the cell. The W and the H are 2.54 Å apart."}]}, {"charge": 0, "method": "HSE06", "net_spin_μB": 1, "structure": "One W lies 0.41 Å along the normal and 0.27 Å sideways from a site of Pt, with 1 H at 1.68 Å, 6 Se at 2.48, 2.54, 2.56, 2.59, 2.67 and 2.73 Å and 1 Pt at 3.34 Å. One H lies 2.06 Å along the normal and 0.58 Å sideways from a site of Pt, with 1 W at 1.68 Å. The W and the H are 1.68 Å apart.", "largest_moments_μB": ["W 0.82"], "Bader_charges_e": ["W +1.49", "H -0.23"], "one_electron_levels_in_the_gap_eV": {"HSE06": ["0.35: up, filled, 46% on Se, 37% on W, 13% on Pt", "1.73: up, empty, 47% on Se, 25% on Pt, 24% on W", "1.87: down, empty, 56% on Se, 34% on Pt, 9% on W", "1.92: down, empty, 52% on Se, 32% on Pt, 14% on W"], "r²SCAN+rVV10 with spin–orbit coupling": ["0.38: filled", "1.11: empty", "1.24: empty", "1.29: empty", "1.36: empty"]}, "nearest_atoms": ["W -0.17 -0.04 0.52", "H 0.17 0.04 2.16", "Se -0.32 -2.24 -1.10", "Se 1.73 -1.47 1.46", "Se -0.55 2.16 1.60", "Se -2.08 0.83 -1.13", "Se 1.54 0.72 -1.21", "Se -2.19 -1.34 1.49", "Pt 1.46 2.85 0.14", "Pt 3.43 -0.30 0.06", "Pt -2.15 -3.43 0.12", "Pt -3.98 -0.24 0.11", "Pt 1.56 -3.47 0.02", "Pt -2.23 3.02 0.05", "Se 3.38 1.82 1.40"], "next_states_found": [{"higher_by_eV": {"HSE06": 0.02}, "net_spin_μB": 1, "structure": "One W lies 0.48 Å along the normal and 0.12 Å sideways from a site of Pt, with 1 H at 1.68 Å and 6 Se at 2.51, 2.54 (×2), 2.64 (×2) and 2.71 Å. One H lies 2.15 Å along the normal from a site of Pt, with 1 W at 1.68 Å. The W and the H are 1.67 Å apart."}]}, {"charge": -1, "method": "HSE06", "net_spin_μB": 2, "structure": "One W lies 0.47 Å along the normal from a site of Pt, with 1 H at 1.68 Å and 6 Se at 2.54 (×3) and 2.67 (×3) Å. One H lies 2.15 Å along the normal from a site of Pt, with 1 W at 1.68 Å. The W and the H are 1.68 Å apart.", "largest_moments_μB": ["W 1.43"], "Bader_charges_e": ["W +1.41", "H -0.27"], "one_electron_levels_in_the_gap_eV": {"HSE06": ["0.02: up, filled, 79% on Se, 12% on Pt, 5% on H", "0.75 (×2): up, filled, 43% on Se, 39% on W, 14% on Pt", "0.07: down, filled, 73% on Se, 15% on Pt, 8% on H"], "r²SCAN+rVV10 with spin–orbit coupling": ["0.03 (×2): filled", "0.11: filled", "0.64: filled", "0.73: filled"]}, "charge_correction_eV": 0.76, "nearest_atoms": ["W 0.00 0.00 0.59", "H 0.00 0.00 2.27", "Se -1.79 1.03 -1.11", "Se 1.79 1.03 -1.11", "Se 0.00 -2.06 -1.11", "Se 2.05 -1.18 1.52", "Se -2.05 -1.18 1.52", "Se 0.00 2.37 1.52", "Pt 1.85 3.22 0.09", "Pt -1.87 -3.21 0.09", "Pt -3.72 -0.01 0.09", "Pt -1.85 3.22 0.09", "Pt 1.87 -3.21 0.09", "Pt 3.72 -0.01 0.09"]}], "lowest_neutral_shapes_of_the_search": [{"method": "r²SCAN+rVV10, roughly, in the small cell", "above_the_lowest_eV": 0.0, "net_spin_μB": 1, "structure": "One W lies 0.48 Å along the normal and 0.12 Å sideways from a site of Pt, with 1 H at 1.68 Å and 6 Se at 2.50, 2.53 (×2), 2.64 (×2) and 2.73 Å. One H lies 2.16 Å along the normal from a site of Pt, with 1 W at 1.68 Å. The W and the H are 1.68 Å apart."}, {"method": "r²SCAN+rVV10, roughly, in the small cell", "above_the_lowest_eV": 0.05, "net_spin_μB": 1, "structure": "One W lies 0.42 Å along the normal and 0.20 Å sideways from a site of Pt, with 1 H at 1.68 Å, 6 Se at 2.49, 2.55, 2.57, 2.59, 2.67 and 2.72 Å and 1 Pt at 3.43 Å. One H lies 2.09 Å along the normal and 0.31 Å sideways from a site of Pt, with 1 W at 1.68 Å. The W and the H are 1.67 Å apart."}, {"method": "r²SCAN+rVV10, roughly, in the small cell", "above_the_lowest_eV": 0.25, "net_spin_μB": 1, "structure": "One W lies 0.23 Å along the normal and 0.55 Å sideways from a site of Pt, with 1 H at 1.69 Å, 6 Se at 2.43, 2.49, 2.51, 2.70, 2.73 and 2.75 Å and 2 Pt at 3.07 and 3.16 Å. One H lies 1.73 Å along the normal and 1.35 Å sideways from a site of Pt, with 1 W at 1.69 Å. The W and the H are 1.69 Å apart."}, {"method": "r²SCAN+rVV10, roughly, in the small cell", "above_the_lowest_eV": 0.4, "net_spin_μB": 1, "structure": "One W lies 0.08 Å along the normal and 0.52 Å sideways from a site of Pt, with 6 Se at 2.49, 2.51 (×2), 2.63, 2.68 and 2.77 Å and 2 Pt at 3.13 and 3.21 Å. One H lies 1.39 Å beyond the sheet's outer plane of atoms, leaning from its nearest atom, with 1 Se at 1.51 Å. Of the host's atoms, these have drawn apart: Pt–Se from 2.51 to 3.15 Å. The W and the H are 3.18 Å apart."}], "run_times": ["r²SCAN+rVV10 single point in our DFT code (36 atoms): 16 s on 4 vCPUs (AMD EPYC).", "r²SCAN+rVV10 rough relaxations of the search, up to eight in turn, in our DFT code, 21 runs (37 atoms): 72 to 2,020 s each on 4 vCPUs (AMD EPYC 9755).", "relaxations with a learned potential, and not DFT (37 atoms): 6 s on one shared H100.", "r²SCAN+rVV10 single point in our DFT code, 6 runs (75 to 76 atoms): 33 to 190 s each on 16 vCPUs (AMD EPYC, AMD EPYC 9755).", "r²SCAN+rVV10 relaxation in our DFT code, 17 runs (76 atoms): 123 to 408 s each on 16 vCPUs (AMD EPYC 9755, Intel Xeon Platinum 8488C).", "HSE06 single point in our DFT code (75 atoms): 195 s on 16 vCPUs (AMD EPYC).", "HSE06 relaxation in our DFT code, 13 runs (76 atoms): 13 to 39 s each on one H100.", "HSE06 search for a lower electronic state in our DFT code, 6 runs (76 atoms): 36 to 49 s each on one H100.", "r²SCAN+rVV10 search for a lower electronic state in our DFT code, 5 runs (76 atoms): 332 to 501 s each on 16 vCPUs (AMD EPYC 9755).", "screened hybrid single point in our DFT code (75 atoms): 23 s on one H200.", "screened hybrid single point with a search for a lower electronic state in our DFT code, 4 runs (76 atoms): 38 to 88 s each on one H100.", "rev-vdW-DF2 single point in our DFT code (75 atoms): 33 s on 16 vCPUs (AMD EPYC).", "rev-vdW-DF2 relaxation with a search for a lower electronic state in our DFT code, 4 runs (76 atoms): 132 to 362 s each on 16 vCPUs (AMD EPYC 9755).", "r²SCAN+rVV10 spin–orbit single point in our DFT code (75 atoms): 12 s on one H100.", "r²SCAN+rVV10 spin–orbit single point with a search for a lower electronic state in our DFT code, 4 runs (76 atoms): 19 to 41 s each on one H100."]}